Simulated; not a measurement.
{"material": "amorphous Hf₀.₈Al₀.₂O₁.₉ on monolayer MoTe₂", "family": "amorphous insulators on monolayer channels", "design": {"channel": "MoTe2", "host": "Hf", "guest": "Al", "share": 0.2, "nitrogen": 0}, "what": "one periodic stack of amorphous Hf₀.₈Al₀.₂O₁.₉ and monolayer MoTe₂, with two interfaces", "formula": "Al10Hf40Mo12H8O99Te24", "method": "A stack is periodic, with one perfect trigonal prismatic sheet of 12 formula units between the two faces of a film of the insulator. The film was melted and quenched alone by the learned potential PET-MAD, with every mass set to 25 u, and four hydrogens on each face, which extra anions balance (two H₂O in an oxide). Restraints kept it within 21 Å, the anions apart, and each hydrogen on an anion near its face. That potential, with D3's dispersion, laid the sheet on the film and set the stack's height. Then r²SCAN+rVV10 relaxed its atoms for up to about eight steps at Γ, and r²SCAN at one other k-point lined up the sheet and the film's middle by the potentials at their atoms. The insulator's edges are medians over 6 cells of the glass alone, which PET-MAD quenched and r²SCAN relaxed. They are from PBE0 with 1/ε∞ of exact exchange, in one snapshot of PET-MAD's zero-point and 300 K vibrations. The sheet is cut from the 2H crystal, as r²SCAN+rVV10 relaxes that. Its edges are the free sheet's in HSE06, each moved as spin–orbit coupling moves r²SCAN's. The code is our DFT code, but for the crystal, the spin–orbit shifts and the glass's ε∞, which are VASP's.", "check_against_measurements": {"summary": "This method failed its check, against 20 barriers for holes by photoemission on MoS₂ and WS₂ of one or more layers. A change of insulator was 1.31 eV off (root mean square), where 0.5 was allowed and predicting no change gives 1.28. The values were 1.0 eV off, and the worst, one each of TiO₂ and ZnO, 2.5 eV. Three changes of channel on silica were 0.95 eV off, against 0.57. Six conduction edges by internal photoemission were from 0.4 eV too low to 1.4 eV too high. These figures are from before hydrogen was tethered to the anions in the melt. The channel's gap, which the barrier for electrons subtracts, is unchecked, as are the density, the permittivity and the bonds.", "properties": {}}, "caveats": ["The barriers rest on the dipoles of the film's faces, which the potential and the assumed amount of hydrogen set, and the standard errors leave that out. The potential feels no long-range field, and nothing keeps a film unpolarised. So a stack's barriers are for the film's middle, between faces whose own can differ by 2 eV. An insulator that is grown on a sheet may meet it quite differently, and its screening of the sheet's gap isn't included.", "A stack has a gap if r²SCAN gives it over 0.3 eV at its one k-point. The others are averaged in, and the mean is unsound if they are the majority.", "By our own rule, a cell is partly crystallised if its cations' strongest Bragg peak is over half a perfect crystal's. Glassy ones have 0.15 to 0.4 of it, and some lie between.", "The hybrid's gaps of these glasses can miss those of real films by about 2 eV either way. Silica's is 9.9 eV against a measured 8.9 (Afanas'ev and Stesmans, 2000).", "The quick quench leaves defects in some films, such as molecules of water, or silicon with under four anions."], "this_stack": {"electron_barrier_ev": 1.781, "hole_barrier_ev": 3.236, "r2scan_gap_at_one_k_point_ev": 1.53}, "mean_of_all_stacks": {"electron_barrier_ev": 1.802, "hole_barrier_ev": 3.215, "percent_with_a_gap": 100.0}, "partly_crystallised": false, "strongest_bragg_peak_of_the_cations": 0.206, "closest_pair_across_without_hydrogen": {"atoms": "Te–O", "angstrom": 3.27}, "hydrogens_on_no_anion": 0, "oxygens_with_two_or_more_hydrogens": 0, "quench_ps": 14.4, "structure_from_learned_potential": {"lattice_angstrom": [[12.271, 0.0, 0.0], [-6.135, 10.627, 0.0], [0.0, 0.0, 26.23]], "sites_fractional": [["Mo", 0.1532, 0.6661, 0.0712], ["Te", 0.8186, 0.3321, 0.0027], ["Te", 0.8205, 0.3316, 0.14], ["Mo", 0.3195, 0.9997, 0.0713], ["Te", 0.9854, 0.6637, 0.0026], ["Te", 0.9871, 0.6671, 0.1396], ["Mo", 0.1531, 0.1654, 0.0704], ["Te", 0.8179, 0.8308, 0.0019], ["Te", 0.8209, 0.8342, 0.1396], ["Mo", 0.3202, 0.5002, 0.0711], ["Te", 0.9862, 0.1655, 0.0021], ["Te", 0.9845, 0.1636, 0.1379], ["Mo", 0.4868, 0.8331, 0.0714], ["Te", 0.1535, 0.4995, 0.0026], ["Te", 0.1524, 0.4983, 0.1396], ["Mo", 0.4859, 0.3328, 0.0724], ["Te", 0.1533, 0.9987, 0.0022], ["Te", 0.1504, 0.9974, 0.1384], ["Mo", 0.6529, 0.6672, 0.0721], ["Te", 0.3212, 0.3334, 0.0029], ["Te", 0.3173, 0.3325, 0.1395], ["Mo", 0.8181, 0.9976, 0.07], ["Te", 0.4871, 0.6664, 0.0029], ["Te", 0.4857, 0.6663, 0.1402], ["Mo", 0.653, 0.1656, 0.0717], ["Te", 0.3201, 0.833, 0.0028], ["Te", 0.3195, 0.8331, 0.1398], ["Mo", 0.8201, 0.4987, 0.0721], ["Te", 0.4868, 0.1676, 0.0035], ["Te", 0.4859, 0.1651, 0.1401], ["Mo", 0.9851, 0.8315, 0.0702], ["Te", 0.6537, 0.5005, 0.0047], ["Te", 0.6532, 0.4998, 0.1405], ["Mo", 0.9861, 0.3324, 0.0707], ["Te", 0.6518, 0.9994, 0.0023], ["Te", 0.6541, 0.9988, 0.1398], ["O", 0.7372, 0.0621, 0.6925], ["O", 0.8687, 0.8954, 0.4748], ["O", 0.5769, 0.4433, 0.5453], ["Hf", 0.0742, 0.783, 0.7322], ["Hf", 0.597, 0.4532, 0.82], ["O", 0.4904, 0.0632, 0.7657], ["O", 0.3665, 0.2027, 0.4978], ["Al", 0.0089, 0.0567, 0.6175], ["O", 0.5244, 0.5641, 0.8415], ["Hf", 0.6013, 0.1619, 0.8258], ["O", 0.6032, 0.3842, 0.888], ["O", 0.9389, 0.9311, 0.6627], ["O", 0.2405, 0.7373, 0.4516], ["O", 0.4006, 0.3104, 0.3104], ["O", 0.0969, 0.2745, 0.5055], ["O", 0.6814, 0.2506, 0.6493], ["Hf", 0.5599, 0.2246, 0.7155], ["Hf", 0.3317, 0.5397, 0.5589], ["Hf", 0.9676, 0.0146, 0.7349], ["Hf", 0.6394, 0.8369, 0.7021], ["O", 0.015, 0.626, 0.7779], ["O", 0.5027, 0.7685, 0.4176], ["O", 0.797, 0.5645, 0.4889], ["Al", 0.654, 0.5655, 0.485], ["Hf", 0.6142, 0.3312, 0.5966], ["O", 0.9333, 0.3599, 0.6143], ["O", 0.5812, 0.3866, 0.6688], ["Hf", 0.2073, 0.395, 0.4478], ["Hf", 0.6301, 0.7137, 0.5856], ["O", 0.8043, 0.4898, 0.5926], ["Hf", 0.8627, 0.2071, 0.3848], ["O", 0.472, 0.4278, 0.7571], ["Hf", 0.5136, 0.0921, 0.3604], ["O", 0.6945, 0.0563, 0.8124], ["Hf", 0.1491, 0.3066, 0.66], ["O", 0.0551, 0.0924, 0.4295], ["O", 0.477, 0.5531, 0.6112], ["O", 0.6223, 0.28, 0.3558], ["O", 0.8072, 0.0786, 0.4476], ["Hf", 0.5251, 0.3877, 0.3747], ["Hf", 0.1224, 0.6695, 0.5119], ["O", 0.8748, 0.2013, 0.5329], ["O", 0.6729, 0.0738, 0.3422], ["Hf", 0.9519, 0.5286, 0.6413], ["Hf", 0.3915, 0.9158, 0.7185], ["O", 0.2547, 0.1433, 0.2389], ["O", 0.6269, 0.8529, 0.624], ["O", 0.049, 0.7539, 0.5603], ["O", 0.9511, 0.7949, 0.371], ["Hf", 0.3026, 0.0964, 0.65], ["O", 0.5601, 0.0662, 0.4344], ["O", 0.6945, 0.2921, 0.5321], ["O", 0.0629, 0.2312, 0.2472], ["O", 0.5063, 0.0692, 0.8845], ["O", 0.8968, 0.3603, 0.3412], ["O", 0.6015, 0.9139, 0.4972], ["O", 0.4296, 0.1908, 0.5919], ["Hf", 0.3304, 0.0386, 0.5308], ["Hf", 0.6886, 0.1313, 0.4945], ["O", 0.7856, 0.9096, 0.7489], ["Hf", 0.7901, 0.1745, 0.6298], ["O", 0.128, 0.6884, 0.3536], ["O", 0.39, 0.0533, 0.3021], ["O", 0.4573, 0.7198, 0.5587], ["Hf", 0.2421, 0.1212, 0.4376], ["O", 0.3966, 0.1837, 0.3856], ["Hf", 0.697, 0.9312, 0.3183], ["O", 0.1281, 0.4159, 0.7111], ["O", 0.7646, 0.5259, 0.7927], ["O", 0.9471, 0.7033, 0.6693], ["O", 0.2508, 0.5442, 0.4031], ["O", 0.2806, 0.2986, 0.42], ["O", 0.1723, 0.9919, 0.3781], ["O", 0.7138, 0.6733, 0.4308], ["Hf", 0.408, 0.5493, 0.7887], ["O", 0.195, 0.5252, 0.5096], ["O", 0.2506, 0.3671, 0.7889], ["O", 0.6232, 0.6834, 0.5107], ["O", 0.2945, 0.8146, 0.5465], ["O", 0.6945, 0.69, 0.6617], ["Hf", 0.6825, 0.819, 0.4487], ["O", 0.1711, 0.1506, 0.6309], ["O", 0.0311, 0.9092, 0.7606], ["O", 0.2374, 0.5535, 0.312], ["O", 0.5317, 0.7786, 0.3092], ["O", 0.5406, 0.4285, 0.45], ["O", 0.3052, 0.974, 0.4582], ["Al", 0.9682, 0.0932, 0.2794], ["O", 0.8251, 0.7667, 0.5784], ["Hf", 0.9514, 0.0972, 0.4924], ["O", 0.9158, 0.1027, 0.3426], ["O", 0.7335, 0.2434, 0.7573], ["O", 0.1813, 0.4088, 0.5974], ["O", 0.228, 0.9643, 0.5937], ["O", 0.4544, 0.0747, 0.6722], ["Hf", 0.2765, 0.1154, 0.3132], ["Hf", 0.2002, 0.7892, 0.6171], ["Hf", 0.5222, 0.5117, 0.6813], ["O", 0.1348, 0.1942, 0.728], ["Hf", 0.9823, 0.8531, 0.5216], ["Hf", 0.864, 0.6456, 0.4138], ["O", 0.7239, 0.4973, 0.3751], ["O", 0.2975, 0.62, 0.7914], ["O", 0.1135, 0.6009, 0.5898], ["Al", 0.3086, 0.2937, 0.7411], ["Hf", 0.1855, 0.8304, 0.4005], ["Hf", 0.4329, 0.886, 0.4535], ["O", 0.3632, 0.1926, 0.7184], ["Hf", 0.5006, 0.8964, 0.5766], ["O", 0.0279, 0.4204, 0.7935], ["O", 0.7738, 0.2736, 0.4318], ["O", 0.4878, 0.0239, 0.5263], ["O", 0.7724, 0.3231, 0.8494], ["O", 0.9394, 0.1672, 0.7666], ["O", 0.511, 0.8588, 0.7328], ["O", 0.8922, 0.4501, 0.7069], ["Hf", 0.0781, 0.5113, 0.367], ["O", 0.5193, 0.648, 0.727], ["O", 0.3819, 0.8471, 0.6398], ["Hf", 0.0281, 0.3763, 0.5477], ["O", 0.3754, 0.9, 0.381], ["O", 0.2396, 0.7952, 0.759], ["O", 0.0349, 0.7567, 0.4619], ["Al", 0.8138, 0.4556, 0.5258], ["O", 0.1249, 0.6586, 0.682], ["Al", 0.7819, 0.3849, 0.3806], ["O", 0.5539, 0.2823, 0.7914], ["Al", 0.8583, 0.7645, 0.6437], ["O", 0.9334, 0.5235, 0.4053], ["Al", 0.0855, 0.318, 0.7688], ["Hf", 0.9729, 0.9664, 0.3722], ["Hf", 0.4157, 0.6416, 0.3571], ["Al", 0.4453, 0.3628, 0.5039], ["O", 0.6684, 0.0638, 0.5799], ["O", 0.8152, 0.9761, 0.2609], ["O", 0.7681, 0.8803, 0.3769], ["O", 0.0675, 0.0383, 0.306], ["O", 0.9647, 0.4818, 0.512], ["O", 0.2126, 0.9116, 0.6836], ["O", 0.4813, 0.5276, 0.3596], ["O", 0.3576, 0.4406, 0.5074], ["Al", 0.7807, 0.1249, 0.7547], ["O", 0.9646, 0.0104, 0.5564], ["Hf", 0.1495, 0.5854, 0.7521], ["O", 0.3324, 0.385, 0.6816], ["O", 0.0393, 0.3373, 0.4102], ["O", 0.9657, 0.1656, 0.6404], ["O", 0.1437, 0.0049, 0.5035], ["Hf", 0.8653, 0.4389, 0.7816], ["H", 0.1415, 0.2356, 0.2385], ["H", 0.3859, 0.3628, 0.2876], ["H", 0.3334, 0.1735, 0.2212], ["H", 0.2357, 0.5762, 0.277], ["H", 0.663, 0.9704, 0.8222], ["H", 0.7577, 0.3623, 0.8787], ["H", 0.4405, 0.0064, 0.905], ["H", 0.5601, 0.389, 0.9178]]}, "structure_after_r2scan": {"lattice_angstrom": [[12.271, 0.0, 0.0], [-6.135, 10.627, 0.0], [0.0, 0.0, 26.23]], "sites_fractional": [["Mo", 0.0909, 0.6336, 0.063], ["Te", 0.7575, 0.3004, 0.9944], ["Te", 0.7575, 0.3002, 0.1318], ["Mo", 0.255, 0.9662, 0.0634], ["Te", 0.9235, 0.6335, 0.9946], ["Te", 0.9237, 0.6337, 0.1314], ["Mo", 0.0902, 0.1337, 0.0634], ["Te", 0.7568, 0.8005, 0.994], ["Te", 0.757, 0.8007, 0.1323], ["Mo", 0.2568, 0.4676, 0.0629], ["Te", 0.9237, 0.1335, 0.9946], ["Te", 0.9222, 0.1328, 0.1316], ["Mo", 0.4236, 0.8017, 0.0633], ["Te", 0.0905, 0.4673, 0.9942], ["Te", 0.0904, 0.467, 0.1319], ["Mo", 0.4237, 0.3016, 0.0633], ["Te", 0.0896, 0.9672, 0.9946], ["Te", 0.0885, 0.9664, 0.1323], ["Mo", 0.5911, 0.6351, 0.0631], ["Te", 0.2569, 0.3006, 0.9945], ["Te", 0.2572, 0.3017, 0.1314], ["Mo", 0.7564, 0.9659, 0.063], ["Te", 0.4238, 0.635, 0.9946], ["Te", 0.4237, 0.6346, 0.1316], ["Mo", 0.5917, 0.1337, 0.0628], ["Te", 0.2569, 0.801, 0.9945], ["Te", 0.2563, 0.8004, 0.132], ["Mo", 0.7568, 0.4664, 0.0631], ["Te", 0.4229, 0.1338, 0.9952], ["Te", 0.4247, 0.1337, 0.1306], ["Mo", 0.9226, 0.8005, 0.0629], ["Te", 0.5906, 0.4683, 0.9951], ["Te", 0.5908, 0.468, 0.1318], ["Mo", 0.924, 0.3008, 0.063], ["Te", 0.5907, 0.9666, 0.9944], ["Te", 0.591, 0.9673, 0.132], ["O", 0.7554, 0.0711, 0.6928], ["O", 0.8794, 0.9064, 0.4787], ["O", 0.5903, 0.45, 0.5453], ["Hf", 0.0894, 0.7915, 0.7352], ["Hf", 0.6111, 0.4573, 0.824], ["O", 0.5092, 0.081, 0.767], ["O", 0.3803, 0.2114, 0.4995], ["Al", 0.0312, 0.0693, 0.6202], ["O", 0.5368, 0.5652, 0.8462], ["Hf", 0.6178, 0.1802, 0.8282], ["O", 0.5751, 0.3188, 0.8755], ["O", 0.9572, 0.9435, 0.6651], ["O", 0.2577, 0.7507, 0.4559], ["O", 0.4134, 0.316, 0.3105], ["O", 0.1073, 0.288, 0.5077], ["O", 0.7015, 0.2597, 0.6464], ["Hf", 0.5942, 0.2366, 0.7134], ["Hf", 0.3505, 0.5505, 0.5606], ["Hf", 0.986, 0.0252, 0.7377], ["Hf", 0.6549, 0.8477, 0.7051], ["O", 0.0285, 0.6332, 0.7796], ["O", 0.5137, 0.7714, 0.4206], ["O", 0.8123, 0.573, 0.4901], ["Al", 0.6683, 0.5723, 0.4866], ["Hf", 0.6275, 0.3403, 0.5966], ["O", 0.9504, 0.3702, 0.6206], ["O", 0.5978, 0.396, 0.6686], ["Hf", 0.2198, 0.4054, 0.4502], ["Hf", 0.6468, 0.7248, 0.588], ["O", 0.8191, 0.4984, 0.5927], ["Hf", 0.8758, 0.2172, 0.3866], ["O", 0.4907, 0.4378, 0.7602], ["Hf", 0.5272, 0.1018, 0.3634], ["O", 0.7066, 0.0668, 0.815], ["Hf", 0.1675, 0.3184, 0.663], ["O", 0.0674, 0.1004, 0.4332], ["O", 0.4949, 0.5629, 0.6136], ["O", 0.6357, 0.289, 0.3565], ["O", 0.8285, 0.1013, 0.4525], ["Hf", 0.5377, 0.395, 0.3754], ["Hf", 0.1357, 0.6783, 0.5144], ["O", 0.8894, 0.2084, 0.5436], ["O", 0.6856, 0.0828, 0.3455], ["Hf", 0.9564, 0.5328, 0.6452], ["Hf", 0.4075, 0.9292, 0.722], ["O", 0.2637, 0.1369, 0.2391], ["O", 0.6363, 0.8592, 0.6278], ["O", 0.0645, 0.7658, 0.5616], ["O", 0.9574, 0.8054, 0.3723], ["Hf", 0.322, 0.1058, 0.6531], ["O", 0.5734, 0.075, 0.4377], ["O", 0.709, 0.2998, 0.5329], ["O", 0.0641, 0.2268, 0.2416], ["O", 0.5118, 0.0636, 0.8805], ["O", 0.9097, 0.3692, 0.3427], ["O", 0.6214, 0.9242, 0.497], ["O", 0.4451, 0.198, 0.5931], ["Hf", 0.3432, 0.0481, 0.5331], ["Hf", 0.701, 0.1383, 0.4968], ["O", 0.8022, 0.9272, 0.7517], ["Hf", 0.8083, 0.1795, 0.6281], ["O", 0.142, 0.698, 0.3577], ["O", 0.4029, 0.0588, 0.3059], ["O", 0.4747, 0.7311, 0.5605], ["Hf", 0.2559, 0.1295, 0.4392], ["O", 0.4104, 0.194, 0.3876], ["Hf", 0.7083, 0.9391, 0.3211], ["O", 0.1436, 0.4263, 0.7138], ["O", 0.7883, 0.5428, 0.8115], ["O", 0.9694, 0.72, 0.6695], ["O", 0.2636, 0.5553, 0.406], ["O", 0.2928, 0.3075, 0.4236], ["O", 0.1842, 0.9995, 0.3803], ["O", 0.7285, 0.6815, 0.4331], ["Hf", 0.4253, 0.5567, 0.7922], ["O", 0.2116, 0.5376, 0.5134], ["O", 0.2657, 0.3751, 0.7905], ["O", 0.6351, 0.6874, 0.5136], ["O", 0.3043, 0.815, 0.5521], ["O", 0.7129, 0.7009, 0.6641], ["Hf", 0.6939, 0.8236, 0.4513], ["O", 0.193, 0.1637, 0.6329], ["O", 0.0444, 0.9158, 0.7634], ["O", 0.2481, 0.5605, 0.314], ["O", 0.5438, 0.7863, 0.3128], ["O", 0.5542, 0.4373, 0.4505], ["O", 0.3201, 0.9863, 0.4597], ["Al", 0.9785, 0.0978, 0.2797], ["O", 0.8409, 0.7783, 0.5804], ["Hf", 0.9659, 0.1077, 0.4967], ["O", 0.9285, 0.1132, 0.3435], ["O", 0.7564, 0.2486, 0.7574], ["O", 0.2018, 0.4235, 0.6009], ["O", 0.2446, 0.9718, 0.597], ["O", 0.4739, 0.0826, 0.6725], ["Hf", 0.2886, 0.1216, 0.3129], ["Hf", 0.2082, 0.7939, 0.6207], ["Hf", 0.5402, 0.5217, 0.6839], ["O", 0.1523, 0.2017, 0.7291], ["Hf", 0.9959, 0.8619, 0.5226], ["Hf", 0.8782, 0.6549, 0.4144], ["O", 0.7366, 0.5063, 0.3759], ["O", 0.3152, 0.6279, 0.7945], ["O", 0.1182, 0.6059, 0.5926], ["Al", 0.326, 0.3021, 0.7429], ["Hf", 0.2047, 0.8429, 0.4029], ["Hf", 0.4506, 0.8925, 0.4555], ["O", 0.3811, 0.2026, 0.7201], ["Hf", 0.5066, 0.9012, 0.582], ["O", 0.0404, 0.4313, 0.7944], ["O", 0.7857, 0.2842, 0.433], ["O", 0.495, 0.0226, 0.5282], ["O", 0.8002, 0.3237, 0.8506], ["O", 0.958, 0.1765, 0.7696], ["O", 0.5271, 0.8715, 0.7349], ["O", 0.8737, 0.4649, 0.7099], ["Hf", 0.0912, 0.5192, 0.3689], ["O", 0.5385, 0.6585, 0.7307], ["O", 0.3899, 0.8498, 0.6448], ["Hf", 0.0457, 0.3904, 0.5534], ["O", 0.3924, 0.9071, 0.3837], ["O", 0.2544, 0.8029, 0.7618], ["O", 0.0482, 0.7661, 0.4628], ["Al", 0.8291, 0.463, 0.5261], ["O", 0.1326, 0.66, 0.6857], ["Al", 0.795, 0.3944, 0.3819], ["O", 0.604, 0.3152, 0.7826], ["Al", 0.8762, 0.7783, 0.6455], ["O", 0.9463, 0.532, 0.4068], ["Al", 0.1, 0.3289, 0.7717], ["Hf", 0.9856, 0.9784, 0.3743], ["Hf", 0.4266, 0.6481, 0.3589], ["Al", 0.4579, 0.3713, 0.5039], ["O", 0.6756, 0.0668, 0.5813], ["O", 0.8251, 0.9763, 0.2648], ["O", 0.7804, 0.8946, 0.3813], ["O", 0.0817, 0.0509, 0.3088], ["O", 0.9796, 0.4878, 0.5135], ["O", 0.2295, 0.9218, 0.6877], ["O", 0.4924, 0.535, 0.3613], ["O", 0.3712, 0.4495, 0.5087], ["Al", 0.7966, 0.1263, 0.7573], ["O", 0.9856, 0.0213, 0.5594], ["Hf", 0.1671, 0.5962, 0.7555], ["O", 0.3508, 0.3984, 0.685], ["O", 0.0538, 0.3474, 0.4113], ["O", 0.9866, 0.1774, 0.6422], ["O", 0.1589, 0.0128, 0.5059], ["Hf", 0.8752, 0.4491, 0.7853], ["H", 0.1429, 0.2342, 0.231], ["H", 0.4049, 0.3674, 0.285], ["H", 0.3338, 0.1545, 0.2172], ["H", 0.2461, 0.5804, 0.2786], ["H", 0.674, 0.9836, 0.8285], ["H", 0.8121, 0.3545, 0.8853], ["H", 0.4559, 0.976, 0.8867], ["H", 0.5527, 0.3164, 0.9109]]}, "definitions": "The barrier for holes is the channel's valence edge less the insulator's, and that for electrons is the insulator's conduction edge less the channel's. By our own rule, the glass's valence edge passes over one filled level for every 20 anions, which in oxides usually puts it 0.2 to 0.7 eV under the highest, and with nitrogen can put it further. Its conduction edge passes over up to as many empty levels that are spread over fewer than ten atoms.", "run_times": ["r²SCAN and HSE06 on the channel in our DFT code, 2 runs (3 to 12 atoms): 17 to 235 s each on 16 vCPUs (AMD EPYC, Intel Xeon).", "melt, quench and vibrations of the glass with PET-MAD, 6 runs (116 atoms): 1,861 to 2,797 s each on 4 vCPUs (AMD EPYC).", "r²SCAN relaxation of the glass in our DFT code, 6 runs (116 atoms): 190 to 754 s each on 16 vCPUs (AMD EPYC, Intel Xeon).", "levels of the glass in our DFT code, once with HSE06 and twice with dielectric-dependent PBE0, 6 runs (116 atoms): 586 to 992 s each on 16 vCPUs (AMD EPYC, Intel Xeon).", "melt and quench of the film with PET-MAD, 16 runs (157 atoms): 2,080 to 4,168 s each on 4 vCPUs (AMD EPYC).", "relaxation of the sheet on the film with PET-MAD and D3, 16 runs (193 atoms): 593 to 836 s each on 4 vCPUs (AMD EPYC).", "r²SCAN+rVV10 relaxation of the stack in our DFT code, 16 runs (193 atoms): 154 to 281 s each on 16 vCPUs (AMD EPYC, Intel Xeon)."]}